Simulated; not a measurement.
{"formula": "CsPuBr6", "space_group": "R-3m", "property": "band gap", "method": {"name": "HSE06, without phonons or spin–orbit coupling", "program": "dft", "known_error": "We have no test on such magnets, and in our tests on four magnetic dioxides of actinides HSE06 missed the measured gap by 0.3 eV on average."}, "notes": ["Whether the gap is direct is judged in the zone of the magnetic cell, which is twice as large as the crystal's primitive cell and folds its bands.", "HSE06 with spin–orbit coupling isn't set up here for magnets.", "Spin–orbit coupling, which is left out, splits a partly filled f shell, and may change this gap markedly.", "The remaining notes are on the crystal's structure and ground state.", "A partly filled 5f shell has several states in r²SCAN, and a calculation can end in one that is up to 0.1 eV per atom above the lowest, with another gap and another ranking of the magnetic orders.", "r²SCAN puts the filled 5f levels of plutonium too high and the empty ones too low, so the real gap may be much wider than r²SCAN's, as it was by 1.5 to 2 eV in our tests of three dioxides.", "The ground state's two gaps alone don't show whether spin–orbit coupling has inverted the bands.", "r²SCAN+rVV10 can choose the wrong magnetic order, or give one to a crystal that really has none."], "caution": "The crystal's structure or ground state is in some doubt; see the notes after the results.", "structure": {"cell": {"a": 10.311, "c": 9.514}, "sites": [["Cs", "3a", 0, 0, 0], ["Pu", "3b", 0, 0, 0.5], ["Br", "18h", 0.1212, 0.8788, 0.6658]], "relaxed_in": "r²SCAN+rVV10", "starting_structure": "a calculated one from the Alexandria database"}, "values": {"band_gap_eV": 1.12, "gap_type": "indirect", "least_direct_gap_eV": 1.24, "band_gap_with_spin_orbit_eV": null}, "ground_state": {"method": "r²SCAN+rVV10", "program": "dft", "energy_above_hull_meV_per_atom": 82, "band_gap_eV": 0.37, "band_gap_with_spin_orbit_eV": 0.57, "magnetic_order": "antiferromagnetic"}, "notes_on_the_results": {"notes": ["The remaining notes are on the crystal's structure and ground state.", "The ground state's moments on plutonium are the spins alone, without the orbital moments that spin–orbit coupling brings. The real moments on plutonium, and their order, may be quite different, or they may vanish."]}, "run_times": {"this_property": ["HSE06 single point with band energies, 2 runs (16 atoms, 12 k-points, bands at 6 k-points, spin-polarised): 20 to 24 min each on 16 vCPUs (Intel Xeon).", "PBEsol+U single point, 2 runs (16 atoms, 6 k-points, spin-polarised): 24 to 33 s each on 4 vCPUs (Intel Xeon).", "PBEsol+U search for the lowest filling of the orbitals (16 atoms, 6 k-points, spin-polarised, light settings): 2.7 min on 4 vCPUs (Intel Xeon).", "Together these used 12 vCPU-hours."]}}